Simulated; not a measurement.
{"formula": "Ba2YScO5", "space_group": "Cmc2_1", "property": "elastic stiffness", "method": {"name": "r²SCAN, from the stresses under strains of about 1% with the atoms relaxed, at 0 K", "program": "dft", "known_error": "In our tests of r²SCAN on semiconductors and insulators without moments, the bulk modulus was typically 6% from the measured one (167 crystals), and the shear modulus 4%, mostly too high (57)."}, "notes": ["The constants are the independent ones, in Voigt's notation, with x along a and y in the plane of a and b.", "The first three moduli are a polycrystal's, as Hill's means of Reuss's and Voigt's bounds, and they give the sound speeds and the Debye temperature. The hydrostatic bulk modulus is a single crystal's, in the limit of zero pressure. The minimum conductivity is Cahill's estimate of what vibrations alone would carry in the same solid fully disordered, at high temperature, and isn't the crystal's.", "An elastically stable crystal can still have unstable vibrations.", "The remaining notes are on the crystal's structure and ground state.", "The gap in r²SCAN is typically 20 to 30% too narrow, by our tests."], "caution": "Some of these results are doubtful; see the notes after them.", "values": {"bulk_modulus_GPa": 72.9, "shear_modulus_GPa": 38.8, "young_modulus_GPa": 99.0, "poisson_ratio": 0.27, "elastically_stable": true, "elastic_constants_GPa": {"C11": 169, "C12": 69.7, "C13": 34.6, "C22": 209, "C23": 81.7, "C33": 64.7, "C44": 52.2, "C55": 29.8, "C66": 57.9}, "density_g_per_cm3": 5.45, "hydrostatic_bulk_modulus_GPa": 55.3, "bulk_modulus_bounds_GPa": [55.3, 90.5], "shear_modulus_bounds_GPa": [32.6, 45.1], "universal_anisotropy_index": 2.5, "bulk_over_shear_modulus": 1.88, "young_moduli_along_x_y_z_GPa": [144, 101, 32.3], "linear_compressibilities_along_x_y_z_per_TPa": [3.68, -3.4, 17.8], "longitudinal_sound_speed_km_per_s": 4.79, "transverse_sound_speed_km_per_s": 2.67, "mean_sound_speed_km_per_s": 2.97, "debye_temperature_K": 347, "minimum_lattice_thermal_conductivity_W_per_m_K": 0.87}, "structure": {"cell": {"a": 3.592, "b": 14.091, "c": 11.772}, "sites": [["Ba", "4a", 0, 0.0973, 0], ["Ba", "4a", 0, 0.1484, 0.3824], ["Y", "4a", 0, 0.2147, 0.6642], ["Sc", "4a", 0, 0.4754, 0.23], ["O", "4a", 0, 0.0504, 0.6549], ["O", "4a", 0, 0.2772, 0.0373], ["O", "4a", 0, 0.3215, 0.2793], ["O", "4a", 0, 0.375, 0.686], ["O", "4a", 0, 0.4906, 0.8917]], "relaxed_in": "r²SCAN", "starting_structure": "a calculated one from the Alexandria database"}, "ground_state": {"method": "r²SCAN", "program": "dft", "energy_above_hull_meV_per_atom": 56, "magnetic_order": "none"}, "notes_on_the_results": {"notes": ["The crystal is so anisotropic that its polycrystal's moduli are only a rough guide."]}, "run_times": {"this_property": ["r²SCAN relaxation in a fixed cell for the elastic constants, 7 runs (18 atoms, 80 k-points): from 28 s (4 steps) to 57 s (5 steps) on 16 vCPUs (Intel Xeon), summing to 4.8 min."]}}